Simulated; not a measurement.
{"formula": "CdIn2GeAs4", "space_group": "I-42m", "property": "point defect", "of": {"defect": "interstitial H"}, "method": {"name": "r²SCAN+rVV10 supercell at one k-point, searched from several starting structures in PBEsol, corrected for its size, and set against HSE06's band edges", "program": "VASP 6.6.1, with our DFT code for the band edges and the permittivity, and pydefect 0.10.1 for the correction", "known_error": "Hydrogen's levels were 0.07 eV from measured ones on average in eight semiconductors; formation energies were 0.5 eV off for Schottky and Frenkel pairs, nearly all in halides, and a like calculation of neutral oxygen vacancies was 0.8 eV off."}, "notes": ["H₂ is taken as no richer than at 1000 K and 1 bar, and all else is at 0 K."], "caution": "Some of these results are doubtful; see the notes after them.", "structure": {"cell": {"a": 6.024, "c": 11.69}, "sites": [["Cd", "2a", 0, 0, 0], ["In", "4d", 0, 0.5, 0.25], ["Ge", "2b", 0, 0, 0.5], ["As", "8i", 0.235, 0.235, 0.3811]], "relaxed_in": "r²SCAN+rVV10", "starting_structure": "a calculated one from the Alexandria database"}, "values": {"host_band_gap_eV": 0.47, "stable_charges": [1, 0], "transition_levels": [{"charges": "+1/0", "above_valence_band_eV": 0.46, "below_conduction_band_eV": 0.0, "kind": "shallow donor"}], "formation_energy_with_fermi_level_at_valence_band_top_eV": {"+1": 1.04, "0": 1.5, "-1": 2.55}, "formation_energy_with_fermi_level_in_mid_gap_eV": 1.27, "growth_for_these_energies": {"favours_the_defect": "most", "chemical_potentials_from_elements_at_0_K_eV": {"H": -0.71}, "in_equilibrium_with": ["H₂ gas at 1000 K and 1 bar"]}}, "ground_state": {"method": "r²SCAN+rVV10", "program": "our DFT code", "energy_above_hull_meV_per_atom": 6, "magnetic_order": "none"}, "notes_on_the_results": {"notes": ["Charges from +1 to −1 were calculated, in a supercell of 48 atoms whose images lie 11.2 Å apart. There, at one mean-value k-point, away from Γ, VASP relaxed ten defect structures with PBEsol, and then, with r²SCAN+rVV10, the best at each charge that the defect held. A relaxation stops, often at its first step in the second functional, once it is predicted to gain under 4 meV more in the first or 8 meV in the second, and that gain is counted. One that runs out of steps may have up to 50 meV left. The size correction (after Kumagai and Oba) uses a static permittivity of 15.4 to 15.5 by axis, from our DFT code's perturbation theory with r²SCAN. That functional gives this crystal a direct gap of only 0.16 eV, so the permittivity is a rough one, from a coarse k-mesh that avoids the points of high symmetry.", "Aligned by the mean electrostatic potential, HSE06's valence-band top lies 0.14 eV below r²SCAN+rVV10's, and its conduction-band bottom 0.18 eV above r²SCAN+rVV10's, whose gap is 0.14 eV with the supercell's settings. Unless it is said below, a deep level stays put while those edges move, so its depth changes by that edge's shift.", "The level (+1/0) is shallow: no deeper state of its electron was found by a search that began in PBEsol, and a hydrogen-like model with a calculated band mass of 0.051 free-electron masses binds it by under 0.01 eV. No negative state was found to be stable in the gap (though the crossing (+1/−1) lies only 0.29 eV inside the conduction band).", "At a charge of +1, it has 1 As at 1.54 Å.", "At a charge of −1 it or the atoms near it can rearrange, but the best such structure that was found misses being stable by 0.58 eV where it comes nearest: it has 1 Ge at 1.58 Å, and one Ge atom has moved 0.9 Å towards it.", "Only its likeliest places were calculated, so a lower one may have been missed. With so narrow a gap in r²SCAN the bands are far from parabolic, so the band mass is rough, and so is a shallow level's depth. Only the nearest neighbours are listed, so longer bonds may be left out.", "The remaining notes are on the crystal's structure and ground state.", "In r²SCAN+rVV10, a gap as narrow as this crystal's is often half the real one, or less."]}, "run_times": {"this_property": ["Our DFT code, r²SCAN single point, 2 runs (8 atoms): 11 s (75 k-points) and 14 s (200 k-points) on 4 vCPUs (AMD EPYC).", "Our DFT code, r²SCAN single point with band energies, 5 runs (8 atoms, 5×5×5 k-mesh): from 8 s (bands at 4 k-points) to 22 s (bands at 70 k-points) on 4 vCPUs (AMD EPYC), summing to 64 s.", "Our DFT code, HSE06 single point (8 atoms, 75 k-points): 41 s on 16 vCPUs (AMD EPYC).", "Our DFT code, HSE06 single point with band energies (8 atoms, 75 k-points, bands at 3 k-points): 69 s on 16 vCPUs (AMD EPYC).", "Our DFT code, r²SCAN DFPT permittivity and Born charges with their ground state (8 atoms, 75 k-points): 11 min on 4 vCPUs (AMD EPYC).", "Our DFT code, r²SCAN DFPT Γ-point phonons with their ground state (8 atoms, 75 k-points): 10 min on 16 vCPUs (AMD EPYC).", "pydefect, finite-size charge corrections, 10 runs: 2 to 3 s each on 4 vCPUs, summing to 21 s.", "Its runs, timed or not, include those on the perfect crystal, and any on an element, but not those behind its hull of competing phases."]}}